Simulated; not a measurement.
{"formula": "WFe3Pd12", "space_group": "P4/mmm", "property": "band gap", "method": {"name": "HSE06, without phonons or spin–orbit coupling", "program": "dft", "known_error": "In our tests HSE06 closed several narrow gaps, of up to 0.3 eV, and an optical one of 0.75 eV. A zero can also be false where the real crystal has a lower symmetry."}, "notes": ["The remaining notes are on the crystal's structure and ground state.", "r²SCAN puts the magnetic metals Cr, Fe and Co too low in energy beside many of their compounds, so one that has been made can seem unstable, most of all where that element is among its competing phases.", "r²SCAN can give a metal moments that are too large, or that the real one lacks, and can choose the wrong order."], "caution": "The crystal's structure or ground state is in some doubt; see the notes after the results.", "structure": {"cell": {"a": 3.865, "c": 15.591}, "sites": [["W", "1a", 0, 0, 0], ["Fe", "1b", 0, 0, 0.5], ["Fe", "2g", 0, 0, 0.2581], ["Pd", "1c", 0.5, 0.5, 0], ["Pd", "1d", 0.5, 0.5, 0.5], ["Pd", "2h", 0.5, 0.5, 0.2486], ["Pd", "4i", 0, 0.5, 0.1224], ["Pd", "4i", 0, 0.5, 0.3747]], "relaxed_in": "r²SCAN", "starting_structure": "a calculated one from the Alexandria database"}, "values": {"band_gap_eV": 0.0}, "ground_state": {"method": "r²SCAN", "program": "dft", "energy_above_hull_meV_per_atom": 31, "band_gap_eV": 0.0, "band_gap_with_spin_orbit_eV": 0.0, "magnetic_order": "antiferromagnetic"}, "notes_on_the_results": {"notes": ["The remaining notes are on the crystal's structure and ground state.", "In its magnetic order, a distortion strains the crystal by up to 0.4%, which is averaged out in the structure that is given."]}, "run_times": {"this_property": ["HSE06 single point with band energies (32 atoms, 24 k-points, bands at 11 k-points, spin-polarised): 3.4 min on 32 vCPUs (Intel Xeon).", "HSE06 single point (32 atoms, 24 k-points, spin-polarised): 4.2 min on 32 vCPUs (Intel Xeon).", "Together these used 4.0 vCPU-hours."]}}